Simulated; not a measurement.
{"formula": "MgPuI6", "space_group": "P-31m", "property": "effective masses", "method": {"name": "r²SCAN+rVV10 without spin–orbit coupling or phonons, as the bare bands' conductivity masses, averaged over each edge's carriers at 300 K", "program": "The DFT code and BoltzTraP2 26.3.1", "known_error": "We have no test on magnets or on bands as narrow as its electrons', whose masses depend strongly on the functional, and whose real carriers often hop as small polarons."}, "notes": ["A carrier's mass is the harmonic mean over directions.", "The distance to the next band is the least at one k-point, among the states within 0.1 eV of the edge.", "The masses are averaged over magnetic domains.", "The moments are held in their order, which a real crystal may have lost at 300 K. Another order, even of nearly the same energy, can halve or double a heavy mass.", "Values are capped at 50 mₑ. A heavier mass is only rough, and the interpolation's noise can make it far too light.", "In reality an actinide's 5f bands are much changed by spin–orbit coupling and by correlation, which are left out, so the figures for any edge that is made of them are only a rough guide.", "The remaining notes are on the crystal's structure and ground state.", "A partly filled 5f shell has several states in r²SCAN, and a calculation can end in one that is up to 0.1 eV per atom above the lowest, with another gap and another ranking of the magnetic orders.", "r²SCAN puts the filled 5f levels of plutonium too high and the empty ones too low, so the real gap may be much wider than r²SCAN's, as it was by 1.5 to 2 eV in our tests of three dioxides.", "The ground state's two gaps alone don't show whether spin–orbit coupling has inverted the bands.", "r²SCAN+rVV10 can choose the wrong magnetic order, or give one to a crystal that really has none."], "caution": "Some of these results are doubtful; see the notes after them.", "structure": {"cell": {"a": 7.189, "c": 7.316}, "sites": [["Mg", "1a", 0, 0, 0], ["Pu", "1b", 0, 0, 0.5], ["I", "6k", 0.3237, 0, 0.2402]], "relaxed_in": "r²SCAN+rVV10", "starting_structure": "a calculated one from the Alexandria database"}, "values": {"electron_mass_mₑ": "over 50", "electron_masses_by_direction_mₑ": {"in the ab plane": "over 50", "along c": 35}, "electron_density_of_states_mass_mₑ": 16, "effective_density_of_conduction_states_at_300_K_per_cm3": 1.6e+21, "distance_to_the_next_conduction_band_of_its_spin_eV": 0.22, "hole_mass_mₑ": 1.4, "hole_masses_by_direction_mₑ": {"in the ab plane": 1.2, "along c": 2.5}, "hole_density_of_states_mass_mₑ": 2.2, "effective_density_of_valence_states_at_300_K_per_cm3": 8.2e+19, "distance_to_the_next_valence_band_of_its_spin_eV": 0.07}, "ground_state": {"method": "r²SCAN+rVV10", "program": "dft", "energy_above_hull_meV_per_atom": 50, "magnetic_order": "antiferromagnetic"}, "notes_on_the_results": {"notes": ["Electrons: 110 mₑ in the ab plane and 34.7 along c, with a harmonic mean of 65. Their density-of-states mass, with all bands and valleys, is 16.0 mₑ. At the edge's own wavevector, the next band of its spin lies 0.24 eV higher. Among the states within 0.1 eV of the edge, that vertical distance falls to about 0.22 eV.", "The gap of these bands, 0.34 eV, is well under HSE06's, 1.07, so their edges may be other states than the real ones, or have other shapes.", "The magnetic cell is twice as large as the crystal's primitive cell. That folds the bands, so the next band can be the same one, brought from another wavevector.", "The remaining notes are on the crystal's structure and ground state.", "The crystal's relaxation began in space group C2/m with 8 atoms in the primitive cell, and ended within 0.03 Å of the higher symmetry of space group P-31m.", "The ground state's moments on plutonium are the spins alone, without the orbital moments that spin–orbit coupling brings. The real moments on plutonium, and their order, may be quite different, or they may vanish.", "Relaxing the crystal in its magnetic order failed or led to another order, so its structure is not its own minimum."]}, "run_times": {"this_property": ["r²SCAN+rVV10 single point with band energies, 7 runs (16 atoms, 72 k-points, spin-polarised): from 7.4 min (bands at 1 k-point) to 17 min (bands at 320 k-points) on 16 vCPUs (Intel Xeon), summing to 79 min.", "BoltzTraP2, band interpolation and Boltzmann transport (16 atoms, 18 bands, 555 irreducible k-points): 28 s on 4 vCPUs (AMD EPYC).", "Together these used 21 vCPU-hours."]}}